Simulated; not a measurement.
{"formula": "Cr3RhP4", "space_group": "Pm", "property": "orbital make-up of the electronic states", "method": {"name": "r²SCAN, with Löwdin's projections of the states", "program": "our DFT code", "known_error": "In our tests on 61 crystals, our DFT code and VASP agreed within 0.05 eV on a centre and 1 point on a share nine times in ten, but another choice of orbitals often changes a share by 10 to 60% of itself, and typically moves a centre by 0.1 eV, or by 0.3 for an early metal's d and 0.7 for a metal's p."}, "notes": ["Our DFT code projects the states on free atoms' orbitals, made orthogonal by Löwdin's method, and our own script averages over energy, so counts and shares are approximate.", "A shell's centre is the mean energy of the middle 80% of its filled states, over all its element's atoms, and its marks are the means around their 10% and 90% points. Its count includes its share of the bonds, so a formally empty shell has one too.", "Energies are from the Fermi level, and states are counted down to −12 eV, or −17 for Cr 3d and P 3p. A shell may have gaps between its marks, so its centre is a mean and needn't be a level. Weight in a distant band can pull a mark far out, and the centre too.", "Densities of states are of both spins, and are converged to about 5%, except beside narrow peaks and in dips. Those at the Fermi level are averaged over about 0.1 eV, so beside a steep edge they take in its tail.", "The rest of the states lies in shells that aren't named, such as most elements' outer s, or in no orbital, as between the atoms. Most metals' empty p shells aren't projected on, so their neighbours' counts and shares take in part of that weight.", "The remaining notes are on the crystal's structure and ground state.", "r²SCAN puts the magnetic metals Cr, Fe and Co too low in energy beside many of their compounds, so one that has been made can seem unstable, most of all where that element is among its competing phases.", "r²SCAN can give a metal moments that are too large, or that the real one lacks, and can choose the wrong order."], "caution": "The crystal's structure or ground state is in some doubt; see the notes after the results.", "values": {"filled_shells": {"Cr 3d": {"electrons_per_atom": 5.1, "centre_eV": -2.62, "lower_mark_eV": -6.1, "upper_mark_eV": -0.9}, "Rh 4d": {"electrons_per_atom": 8.2, "centre_eV": -3.77, "lower_mark_eV": -6.4, "upper_mark_eV": -1.4}, "P 3p": {"electrons_per_atom": 3.6, "centre_eV": -4.46, "lower_mark_eV": -7.1, "upper_mark_eV": -1.7}}, "states_at_the_fermi_level_per_eV_per_atom": 0.48, "mean_states_per_eV_per_atom_in_ranges_from_the_fermi_level": {"−1.5 to 0 eV": 0.55, "−0.3 to 0 eV": 0.32, "0 to 0.3 eV": 0.56, "0 to 1.5 eV": 0.6}, "shares_at_the_fermi_level_percent": {"Cr 3d": 62, "P 3p": 17, "Rh 4d": 12, "the rest": 9}, "states_at_the_fermi_level_per_eV_per_atom_of_its_element": {"Cr 3d": 0.79, "Rh 4d": 0.47, "P 3p": 0.17}}, "structure": {"cell": {"a": 5.345, "b": 3.447, "c": 5.954, "beta": 90.33}, "sites": [["Cr", "1a", 0, 0, 0], ["Cr", "1a", 0.5, 0, 0.0846], ["Cr", "1b", 0.5188, 0.5, 0.4892], ["Rh", "1b", 0.0168, 0.5, 0.586], ["P", "1a", 0.3163, 0, 0.715], ["P", "1a", 0.8147, 0, 0.3668], ["P", "1b", 0.2091, 0.5, 0.2111], ["P", "1b", 0.6937, 0.5, 0.8681]], "relaxed_in": "r²SCAN", "starting_structure": "a calculated one, made by putting other elements into a structure from the Materials Project or the Crystallography Open Database and relaxing it with the learned potential PET-OMat"}, "ground_state": {"method": "r²SCAN", "program": "our DFT code", "energy_above_hull_meV_per_atom": 46, "magnetic_order": "ferrimagnetic"}, "notes_on_the_results": {"notes": ["Within 1.5 eV of the Fermi level the density of states, per eV and atom and averaged over about 0.1 eV, is highest (1.00) at −1.40 eV. Within 1.5 eV of the Fermi level it is lowest (0.20) at −0.35 eV.", "The remaining notes are on the crystal's structure and ground state.", "Against the structure on which the magnetic orders were first compared, the lowest one's relaxation strains the crystal by up to 1.5% and shifts atoms by up to 0.09 Å."]}, "run_times": {"this_property": ["Our DFT code, r²SCAN single point with density of states (8 atoms, 420 k-points, 2,508-point k-mesh for the density of states, spin-polarised): 68 s on 16 vCPUs (AMD EPYC)."]}}